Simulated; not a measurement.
{"material": "P6/mmm NbAu₂(10-10) on R-3m PdCoO₂(01-12)", "family": "joints between two conductors", "design": {"substrate": "PdCoO2", "film": "NbAu2", "fit": 1}, "method": "One abrupt interface between two stoichiometric slabs in vacuum, at 0 K, with the film strained to the substrate. Indices are on the axes of each space group's standard setting. Each crystal was relaxed beforehand in r²SCAN+rVV10 in VASP. The learned potential PET-MAD ranked its faces and endings, and with D3 chose the arrangement, and but for magnetic metals and some other magnets set the film's thinning and inner displacements and each slab's far face, which DFT holds as they are. r²SCAN+rVV10 in our DFT code (PAW, 480 eV, dipole correction) relaxed up to 6 Å on each side of the interface, and the same atoms of each slab alone, for up to three pairs of endings. The values are those of the pair with the highest work of separation less the cost of its two cuts, which is the potential's less what the bare slabs gain in DFT.", "check_against_measurements": {"summary": "The works were compared with published values for 30 pairs. The 6 pairs of solid elements, whose values rest on estimated surface energies, were 0.27 J/m² off (root mean square), but the 24 of a metal on a carbide, nitride or boride, mostly measured as liquid drops and then raised by 28% (the median by which the solid metals' calculated surface energies exceed their liquids' measured surface tensions), were 1.3 J/m² too high on average, and their differences hardly beat predicting none (1.15 against 1.26 J/m²). The work functions of 41 faces, nearly all of elements, were 0.31 eV off, and 0.11 eV too low on average. Works between other compounds, and the distance, are unchecked. About a fifth of the library was added after this comparison: most of its magnets, ordered alloys and semimetals, every crystal of over 24 atoms, and those with Pr, Nd or a noble gas.", "properties": {"work of separation": {"bar": "missed, with an error in a change of 1.18 J/m², against a bar of 0.45 and 1.44 for predicting no change", "least_change_taken_as_resolved": "1.45 J/m²"}, "contact potential": {"bar": "missed, with an error in a change of 0.41 eV, against a bar of 0.30 and 0.82 for predicting no change", "least_change_taken_as_resolved": "0.45 eV"}}}, "warnings": ["Nothing tests how far the two crystals would react in time, or whether this interface could be grown. Other faces, endings or oxygen contents can give very different values."], "substrate": {"formula": "PdCoO2", "space_group": "R-3m", "lattice_lengths_A": [2.817, 2.817, 17.74], "face": "(01-12)", "cells_in_the_ending": 1, "outer_planes_before_relaxing": "O, PdCo at 0.5 Å, O at 1.1 Å, O at 2.4 Å", "on_the_relaxed_bare_face": "each element's outermost atom lies at a depth of 0.0 Å for O, 0.5 Å for Co and 0.6 Å for Pd", "bare_work_function_eV": 5.07}, "film": {"formula": "NbAu2", "space_group": "P6/mmm", "lattice_lengths_A": [4.65, 4.65, 2.733], "face": "(10-10)", "cells_in_the_ending": 1, "outer_planes_before_relaxing": "Nb, Au at 1.3 Å, Au at 2.7 Å", "on_the_relaxed_bare_face": "each element's outermost atom lies at a depth of 0.0 Å for Nb and 0.9 Å for Au", "note": "The lattice lengths are the unstrained crystal's, and the bare levels the strained film's.", "bare_work_function_eV": 4.0}, "fit": "4 cells of NbAu₂(10-10) on 3 of PdCoO₂(01-12), with [0001] along [2-1-10], in 51.8 Å² and 96 atoms; the film is strained by +3.1% and −1.1% in the plane and −0.2% along its normal", "values": {"work_of_separation_J_per_m2": 3.77, "shortest_distance_across_A": 1.93, "contact_potential_eV": -1.07}, "standard_errors": {}, "definitions": {"work_of_separation_J_per_m2": "The energy to part the interface into two relaxed slabs, with the film still strained.", "shortest_distance_across_A": "The shortest distance between an atom of the substrate and one of the film.", "contact_potential_eV": "The film's work function less the substrate's, on the bare faces that join."}, "search": ["the learned potential PET-MAD, with D3's dispersion, relaxed 30 placings of 3 pairs of endings, and has a work of separation of 4.13 J/m² for this one", "PdCoO₂ ends, before relaxing and in one cell of its face, in O, PdCo at 0.5 Å, O at 1.1 Å, O at 2.4 Å", "NbAu₂ ends, before relaxing and in one cell of its face, in Nb, Au at 1.3 Å, Au at 2.7 Å"], "other_endings": ["in the same DFT with NbAu₂ ending in Au, Nb at 1.3 Å, Au at 2.7 Å, which ranks 1.17 J/m² behind: contact potential −0.10 eV and work of separation 2.24 J/m², with a bare work function of 4.97 eV for NbAu₂ and Nb–O nearest across (its joined cell's furthest atom, of Nb, moved 1.36 Å; less sure, for a rearranged joined cell and a rearranged bare slab)"], "bonding": "shortest distance across 1.93 Å (Nb–O, the film's atom first); contacts within 1.17 times their covalent radii and 0.7 Å of both atoms' shortest: Nb–O 7.7 per nm² at 1.93–2.07 Å, Nb–Pd 3.9 per nm² at 2.50–2.54 Å, Nb–Co 3.9 per nm² at 2.62 Å, Au–Co 1.9 per nm² at 2.95 Å", "structure": {"cell_A": [[2.817, 0.0, 0.0], [0.0, 18.399, 0.0], [0.0, 0.0, 35.84]], "symbols": "O Co Pd O O Co Pd O O Co Pd O O Co Pd O O Co Pd O O Co Pd O O Co Pd O O Co Pd O O Co Pd O O Co Pd O O Co Pd O O Co Pd O O Co Pd O O Co Pd O O Co Pd O Au Au Nb Au Au Nb Au Au Nb Au Au Nb Au Au Nb Au Au Nb Au Au Nb Au Au Nb Au Au Nb Au Au Nb Au Au Nb Au Au Nb", "substrate_atoms": 60, "positions_from_the_learned_potential_A": [[1.41, 2.37, 6.61], [0.0, 3.41, 7.15], [1.41, 0.48, 7.18], [1.41, 4.63, 7.59], [0.0, 3.05, 8.95], [1.41, 4.19, 9.46], [0.0, 1.12, 9.48], [0.0, 5.32, 9.99], [1.41, 3.7, 11.29], [0.0, 4.84, 11.82], [1.41, 1.77, 11.82], [1.41, 5.98, 12.33], [0.0, 4.37, 13.63], [1.41, 5.52, 14.14], [0.0, 2.45, 14.15], [0.0, 0.52, 14.66], [1.41, 5.01, 15.94], [0.0, 0.04, 16.52], [1.41, 3.13, 16.54], [1.41, 1.18, 16.92], [1.41, 8.5, 6.61], [0.0, 9.54, 7.15], [1.41, 6.62, 7.18], [1.41, 10.77, 7.59], [0.0, 9.18, 8.95], [1.41, 10.32, 9.46], [0.0, 7.25, 9.48], [0.0, 11.46, 9.99], [1.41, 9.83, 11.29], [0.0, 10.97, 11.82], [1.41, 7.91, 11.82], [1.41, 12.12, 12.39], [0.0, 10.52, 13.67], [1.41, 11.66, 14.23], [0.0, 8.58, 14.15], [2.82, 6.66, 14.64], [1.4, 11.17, 16.71], [0.0, 6.06, 16.53], [1.41, 9.07, 16.55], [1.41, 7.1, 17.16], [1.41, 14.63, 6.61], [0.0, 15.68, 7.15], [1.41, 12.75, 7.18], [1.41, 16.9, 7.59], [0.0, 15.31, 8.95], [1.41, 16.45, 9.46], [0.0, 13.38, 9.48], [0.0, 17.59, 9.99], [1.41, 15.97, 11.29], [0.0, 17.11, 11.82], [1.41, 14.04, 11.82], [1.41, 18.25, 12.33], [0.0, 16.61, 13.64], [1.41, 17.77, 14.15], [0.0, 14.64, 14.15], [0.0, 12.73, 14.86], [1.41, 17.35, 15.98], [2.81, 12.41, 16.95], [1.41, 15.44, 16.37], [1.4, 13.62, 17.22], [2.82, 5.89, 29.23], [2.81, 3.59, 27.86], [1.4, 5.89, 26.59], [2.8, 3.59, 25.21], [2.8, 1.29, 23.91], [1.4, 3.58, 22.54], [2.81, 5.88, 21.26], [2.81, 3.62, 19.67], [1.4, 6.0, 18.79], [2.82, 1.29, 29.23], [2.81, 17.39, 27.86], [1.4, 1.29, 26.59], [2.8, 17.39, 25.21], [2.8, 15.09, 23.91], [1.39, 17.39, 22.54], [2.81, 1.25, 21.26], [2.81, 17.35, 19.56], [1.4, 1.32, 18.83], [2.82, 15.09, 29.23], [2.81, 12.79, 27.86], [1.4, 15.09, 26.59], [2.8, 12.79, 25.21], [2.8, 10.49, 23.91], [1.39, 12.8, 22.56], [2.81, 15.14, 21.25], [2.81, 12.73, 19.85], [1.4, 14.91, 18.79], [2.82, 10.49, 29.23], [2.81, 8.19, 27.86], [1.4, 10.49, 26.59], [2.8, 8.19, 25.21], [2.8, 5.89, 23.91], [1.4, 8.18, 22.57], [2.81, 10.47, 21.27], [2.81, 8.24, 19.79], [1.4, 10.53, 18.63]], "relaxed_positions_A": [[1.41, 2.37, 6.61], [0.0, 3.41, 7.15], [1.41, 0.48, 7.18], [1.41, 4.63, 7.59], [0.0, 3.05, 8.95], [1.41, 4.19, 9.46], [0.0, 1.12, 9.48], [0.0, 5.32, 9.99], [1.41, 3.7, 11.29], [0.0, 4.84, 11.82], [1.41, 1.77, 11.82], [1.41, 5.98, 12.32], [-0.0, 4.35, 13.63], [1.41, 5.5, 14.14], [-0.0, 2.43, 14.14], [-0.0, 0.51, 14.66], [1.41, 4.98, 15.94], [-0.0, 0.02, 16.5], [1.41, 3.1, 16.49], [1.41, 1.15, 16.94], [1.41, 8.5, 6.61], [0.0, 9.54, 7.15], [1.41, 6.62, 7.18], [1.41, 10.77, 7.59], [0.0, 9.18, 8.95], [1.41, 10.32, 9.46], [0.0, 7.25, 9.48], [0.0, 11.46, 9.99], [1.41, 9.83, 11.29], [0.0, 10.97, 11.82], [1.41, 7.91, 11.82], [1.41, 12.11, 12.4], [-0.0, 10.5, 13.67], [1.41, 11.63, 14.24], [-0.0, 8.56, 14.13], [2.82, 6.64, 14.64], [1.41, 11.16, 16.66], [-0.0, 6.03, 16.55], [1.41, 9.06, 16.51], [1.41, 7.11, 17.11], [1.41, 14.63, 6.61], [0.0, 15.68, 7.15], [1.41, 12.75, 7.18], [1.41, 16.9, 7.59], [0.0, 15.31, 8.95], [1.41, 16.45, 9.46], [0.0, 13.38, 9.48], [0.0, 17.59, 9.99], [1.41, 15.97, 11.29], [0.0, 17.11, 11.82], [1.41, 14.04, 11.82], [1.41, 18.25, 12.33], [-0.0, 16.6, 13.63], [1.41, 17.77, 14.14], [-0.0, 14.62, 14.13], [-0.0, 12.72, 14.86], [1.41, 17.32, 15.96], [2.81, 12.4, 16.91], [1.41, 15.4, 16.32], [1.41, 13.61, 17.18], [2.83, 5.88, 29.26], [2.82, 3.58, 27.89], [1.41, 5.89, 26.62], [2.81, 3.58, 25.24], [2.81, 1.28, 23.94], [1.4, 3.57, 22.55], [2.81, 5.89, 21.29], [2.81, 3.62, 19.75], [1.41, 5.98, 18.77], [2.83, 1.28, 29.26], [2.82, 17.38, 27.89], [1.41, 1.29, 26.62], [2.81, 17.38, 25.24], [2.81, 15.08, 23.94], [1.4, 17.36, 22.57], [2.81, 1.22, 21.29], [2.81, 17.34, 19.54], [1.4, 1.35, 18.87], [2.83, 15.08, 29.26], [2.82, 12.78, 27.89], [1.41, 15.08, 26.62], [2.81, 12.78, 25.24], [2.81, 10.48, 23.94], [1.4, 12.79, 22.56], [2.81, 15.13, 21.26], [2.81, 12.73, 19.83], [1.4, 14.91, 18.77], [2.83, 10.48, 29.26], [2.82, 8.18, 27.89], [1.41, 10.49, 26.62], [2.81, 8.18, 25.24], [2.81, 5.88, 23.94], [1.4, 8.19, 22.57], [2.81, 10.47, 21.29], [2.81, 8.22, 19.81], [1.4, 10.49, 18.61]], "largest_force_eV_per_A": 0.041}, "run_times": ["structure search with the learned potential PET-MAD and D3 (96 atoms): 188 s on 16 vCPUs (AMD EPYC).", "r²SCAN+rVV10 relaxation of a slab in our DFT code, 5 runs (36 to 96 atoms): 58 to 475 s each on 16 vCPUs (AMD EPYC, Intel Xeon).", "r²SCAN+rVV10 single point of a slab in our DFT code, 5 runs (36 to 96 atoms): 26 to 263 s each on 16 vCPUs (AMD EPYC, Intel Xeon)."]}